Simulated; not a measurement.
{"formula": "Ca4TaN4", "space_group": "P-1", "property": "electric field gradients and quadrupole couplings", "method": {"name": "r²SCAN", "program": "dft", "known_error": "In our tests on 74 crystals, none a known magnet or with a U, 83 quadrupole couplings lay typically 10% from the measured ones, but small ones can be far off, and in four salts with nearly degenerate d orbitals Fe's Mössbauer splittings were mostly 1.6 to 3 times too large."}, "notes": ["The gradients are for atoms at rest. Vzz is the tensor's principal value of largest size. A coupling is the size of eQVzz/h, for the isotope's tabulated quadrupole moment Q (Stone, IAEA, INDC(NDS)-0833, 2021). A site's number counts its element's sites in the structure's order.", "Spin–orbit coupling is left out, which can move the gradients at and beside Ta. In our tests it moved some heavy elements' by next to nothing, and Bi's in Bi₂Se₃ by over half.", "The gradients are those of the magnetic state, whose order, uneven filling of the orbitals or slight distortion can give a site a gradient or an asymmetry that the structure's symmetry forbids. Where it makes a site's atoms differ, the largest is given. An NQR line leaves out the hyperfine field of that order, which would split it.", "The remaining notes are on the crystal's structure and ground state.", "r²SCAN can choose the wrong magnetic order, or give one to a crystal that really has none."], "caution": "The crystal's structure or ground state is in some doubt; see the notes after the results.", "structure": {"cell": {"a": 6.036, "b": 6.044, "c": 9.164, "alpha": 72.17, "beta": 82.17, "gamma": 69.2}, "sites": [["Ca", "2i", 0.2401, 0.4537, 0.1017], ["Ca", "2i", 0.2565, 0.8832, 0.3044], ["Ca", "2i", 0.2377, 0.2637, 0.5125], ["Ca", "2i", 0.2554, 0.0336, 0.9198], ["Ta", "2i", 0.2809, 0.6512, 0.7386], ["N", "2i", 0.0256, 0.7872, 0.8766], ["N", "2i", 0.166, 0.6602, 0.5489], ["N", "2i", 0.4728, 0.3278, 0.8709], ["N", "2i", 0.4817, 0.8631, 0.7017]], "relaxed_in": "r²SCAN", "starting_structure": "a calculated one from the Open Quantum Materials Database"}, "values": {"sites": {"Ca1": {"Vzz_1e21_V_per_m2": 2.74, "asymmetry": 0.56, "isotope": "43Ca", "quadrupole_coupling_size_MHz": 2.7, "highest_NQR_line_MHz": 0.56}, "Ca2": {"Vzz_1e21_V_per_m2": -3.53, "asymmetry": 0.18, "isotope": "43Ca", "quadrupole_coupling_size_MHz": 3.48, "highest_NQR_line_MHz": 0.743}, "Ca3": {"Vzz_1e21_V_per_m2": -3.22, "asymmetry": 0.2, "isotope": "43Ca", "quadrupole_coupling_size_MHz": 3.17, "highest_NQR_line_MHz": 0.677}, "Ca4": {"Vzz_1e21_V_per_m2": 3.0, "asymmetry": 0.64, "isotope": "43Ca", "quadrupole_coupling_size_MHz": 2.96, "highest_NQR_line_MHz": 0.608}, "Ta": {"Vzz_1e21_V_per_m2": -22.5, "asymmetry": 0.11, "isotope": "181Ta", "quadrupole_coupling_size_MHz": 1724, "highest_NQR_line_MHz": 369}, "N1": {"Vzz_1e21_V_per_m2": -1.28, "asymmetry": 0.15, "Vzz_axis": "at 26° to its shortest bond (to Ta)", "isotope": "14N", "quadrupole_coupling_size_MHz": 0.634, "highest_NQR_line_MHz": 0.499}, "N2": {"Vzz_1e21_V_per_m2": -2.73, "asymmetry": 0.58, "Vzz_axis": "towards a neighbouring Ta", "isotope": "14N", "quadrupole_coupling_size_MHz": 1.35, "highest_NQR_line_MHz": 1.21}, "N3": {"Vzz_1e21_V_per_m2": -1.62, "asymmetry": 0.2, "Vzz_axis": "at 28° to its shortest bond (to Ta)", "isotope": "14N", "quadrupole_coupling_size_MHz": 0.799, "highest_NQR_line_MHz": 0.638}, "N4": {"Vzz_1e21_V_per_m2": -1.29, "asymmetry": 0.76, "Vzz_axis": "at 17° to its shortest bond (to Ta)", "isotope": "14N", "quadrupole_coupling_size_MHz": 0.635, "highest_NQR_line_MHz": 0.597}}}, "ground_state": {"method": "r²SCAN", "program": "dft", "energy_above_hull_meV_per_atom": 0, "magnetic_order": "ferromagnetic", "kind_of_order_is_decided_in_this_method": false}, "notes_on_the_results": {"notes": ["By Löwdin's projections, N2's p orbital along the axis of Vzz holds 1.45 electrons, and the two across it 1.42 each on average; N3's p orbital along the axis of Vzz holds 1.45 electrons, and the two across it 1.42 each on average; N4's p orbital along the axis of Vzz holds 1.44 electrons, and the two across it 1.44 each on average. These counts move charge from anions to cations, so they compare only between sites with like neighbours, and to about 0.03 electron. In our tests an imbalance of under 0.2 electron followed the gradient poorly.", "The remaining notes are on the crystal's structure and ground state.", "The magnetic order is undecided, since no order with opposed spins was tried.", "In r²SCAN, a gap as narrow as this crystal's is often half the real one, or less."]}, "run_times": {"this_property": ["r²SCAN single point with electric field gradients (18 atoms, 140 k-points, spin-polarised): 33 s on 16 vCPUs (AMD EPYC).", "r²SCAN single point (18 atoms, 140 k-points, spin-polarised): 34 s on 16 vCPUs (AMD EPYC).", "Together these used 18 vCPU-minutes."]}}